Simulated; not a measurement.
{"formula": "Ba2CuF7", "space_group": "C2/c", "property": "phonon spectrum", "method": {"name": "harmonic phonons by finite displacements in r²SCAN", "program": "Our DFT code for the forces and phonopy 4.13 for the interpolation, with our own scripts for the force constants and sums", "known_error": "In our tests of r²SCAN, 11 of 136 crystals with a measured structure had an imaginary mode, and in 7 crystals whose lowest mode was at 20i to 73i cm⁻¹, VASP's lay within 9 cm⁻¹ of it."}, "notes": ["The force constants are from frozen waves at 6 distinct wavevectors, on a superlattice that is at least 14 Å across.", "The LO–TO splitting is from Born charges and ε∞ found by perturbation theory in our DFT code with r²SCAN.", "The optical frequencies at Γ are without the shift of the longitudinal modes.", "The zone's boundary is listed only where a wave doubles the cell.", "A negative frequency is an imaginary one.", "Wavevectors q are in the reciprocal axes of the conventional cell.", "The remaining notes are on the crystal's structure and ground state.", "In our tests on oxides and fluorides of Cu or Ag that is beyond divalent, the gap in r²SCAN was typically 45 to 65% narrower than HSE06's, which may itself be too wide."], "caution": "Some of these results are doubtful; see the notes after them.", "values": {"has_imaginary_modes": true, "most_imaginary_frequency_cm-1": -18, "most_imaginary_at": "q = (1/2, 1/2, 0)", "highest_frequency_cm-1": 678, "optical_frequencies_at_gamma_cm-1": [34, 35, 52, 62, 63, 82, 90, 93, 98, 103, 104, 112, 118, 120, 121, 127, 128, 133, 139, 147, 150, 151, 160, 168, 169, 176, 178, 181, 190, 190, 193, 195, 209, 214, 225, 236, 240, 266, 279, 281, 289, 290, 293, 322, 325, 332, 333, 350, 357, 485, 495, 570, 571, 644, 650, 651, 654], "highest_longitudinal_frequency_at_gamma_cm-1": 678, "frequencies_at_zone_boundary_cm-1": {"q = (1/2, 1/2, 0)": [-18, 36, 50, 56, 62, 65, 73, 78, 79, 84, 91, 93, 96, 103, 107, 113, 119, 123, 124, 129, 134, 134, 139, 147, 151, 158, 174, 174, 179, 180, 182, 191, 192, 198, 205, 219, 226, 229, 239, 243, 265, 274, 291, 291, 292, 305, 327, 328, 337, 339, 351, 355, 487, 493, 570, 571, 644, 648, 657, 667], "q = (1, 0, 0)": [-17, 49, 59, 63, 63, 66, 75, 78, 90, 91, 93, 94, 100, 102, 107, 108, 111, 114, 120, 126, 130, 133, 138, 149, 154, 157, 167, 176, 185, 185, 186, 191, 203, 204, 211, 216, 220, 234, 235, 240, 240, 269, 283, 292, 296, 307, 318, 328, 339, 351, 352, 354, 490, 492, 570, 571, 641, 643, 663, 669], "q = (1/2, 1/2, 1/2)": [15, 20, 46, 52, 58, 65, 68, 72, 88, 90, 93, 95, 99, 100, 108, 116, 116, 119, 124, 130, 133, 135, 143, 144, 158, 162, 167, 174, 176, 177, 182, 196, 196, 201, 209, 211, 222, 227, 239, 250, 253, 275, 285, 294, 304, 305, 322, 330, 331, 338, 354, 357, 488, 493, 570, 570, 647, 649, 658, 659], "q = (1, 0, 1/2)": [21, 21, 53, 53, 70, 70, 79, 79, 88, 88, 94, 94, 106, 106, 109, 109, 112, 112, 126, 126, 135, 135, 143, 143, 163, 163, 174, 174, 178, 178, 184, 184, 201, 201, 211, 211, 231, 231, 237, 237, 254, 254, 287, 287, 303, 303, 327, 327, 333, 333, 353, 353, 490, 490, 570, 570, 650, 650, 662, 662], "q = (0, 0, 1/2)": [38, 38, 51, 51, 52, 52, 65, 65, 73, 73, 82, 82, 106, 106, 119, 119, 126, 126, 128, 128, 137, 137, 140, 140, 150, 150, 170, 170, 181, 181, 186, 186, 201, 201, 206, 206, 232, 232, 250, 250, 264, 264, 287, 287, 299, 299, 326, 326, 339, 339, 353, 353, 491, 491, 570, 570, 650, 650, 660, 660]}, "dispersion_cm-1": {"(ζ, 0, 0)": {"ζ = 0": [0, 0, 0, 34, 40, 52, 62, 63, 90, 91, 93, 98, 103, 104, 112, 118, 121, 127, 127, 133, 137, 139, 147, 150, 152, 160, 168, 169, 178, 181, 184, 190, 193, 195, 205, 209, 225, 236, 240, 254, 275, 279, 281, 290, 290, 293, 322, 325, 332, 333, 351, 357, 485, 495, 570, 571, 644, 650, 654, 678], "ζ = 1/2*": [36, 41, 44, 51, 61, 61, 67, 74, 82, 86, 96, 97, 98, 100, 106, 109, 115, 123, 125, 133, 137, 137, 138, 149, 152, 153, 170, 174, 184, 184, 184, 191, 194, 200, 206, 208, 229, 232, 245, 248, 258, 268, 282, 291, 291, 305, 325, 327, 334, 339, 351, 355, 488, 492, 570, 571, 644, 647, 658, 674], "ζ = 1": [-17, 49, 59, 63, 63, 66, 75, 78, 90, 91, 93, 94, 100, 102, 107, 108, 111, 114, 120, 126, 130, 133, 138, 149, 154, 157, 167, 176, 185, 185, 186, 191, 203, 204, 211, 216, 220, 234, 235, 240, 240, 269, 283, 292, 296, 307, 318, 328, 339, 351, 352, 354, 490, 492, 570, 571, 641, 643, 663, 669]}, "(0, ζ, 0)": {"ζ = 0": [0, 0, 0, 34, 35, 52, 62, 63, 82, 90, 93, 98, 103, 110, 112, 120, 121, 125, 127, 128, 133, 139, 147, 150, 151, 160, 168, 176, 176, 178, 187, 190, 190, 195, 209, 212, 214, 225, 236, 266, 269, 281, 289, 290, 293, 314, 322, 328, 332, 350, 357, 358, 485, 496, 571, 571, 644, 650, 651, 654], "ζ = 1/2*": [-39, 37, 47, 51, 66, 69, 70, 75, 78, 85, 86, 95, 98, 100, 114, 115, 119, 121, 125, 126, 135, 138, 141, 145, 154, 157, 168, 170, 175, 181, 188, 189, 199, 201, 207, 215, 222, 227, 238, 255, 257, 271, 291, 294, 295, 303, 321, 330, 339, 350, 353, 356, 487, 494, 570, 571, 642, 645, 657, 662], "ζ = 1": [-17, 49, 59, 63, 63, 66, 75, 78, 90, 91, 93, 94, 100, 102, 107, 108, 111, 114, 120, 126, 130, 133, 138, 149, 154, 157, 167, 176, 185, 185, 186, 191, 203, 204, 211, 216, 220, 234, 235, 240, 240, 269, 283, 292, 296, 307, 318, 328, 339, 351, 352, 354, 490, 492, 570, 571, 641, 643, 663, 669]}, "(0, 0, ζ)": {"ζ = 0": [0, 0, 0, 34, 36, 52, 62, 63, 82, 90, 93, 99, 103, 104, 112, 118, 121, 123, 127, 127, 133, 139, 147, 150, 151, 160, 168, 169, 178, 181, 189, 190, 193, 195, 209, 210, 225, 236, 238, 240, 279, 281, 286, 290, 293, 304, 322, 325, 332, 333, 351, 357, 485, 495, 570, 571, 647, 650, 654, 674], "ζ = 1/4*": [23, 28, 39, 45, 58, 59, 61, 66, 74, 82, 86, 90, 92, 103, 114, 115, 122, 127, 128, 131, 139, 141, 143, 146, 150, 154, 168, 171, 179, 181, 187, 188, 193, 204, 207, 208, 229, 232, 241, 246, 269, 281, 285, 291, 294, 300, 325, 329, 332, 336, 351, 357, 487, 494, 570, 571, 648, 651, 655, 669], "ζ = 1/2": [38, 38, 51, 51, 52, 52, 65, 65, 73, 73, 82, 82, 106, 106, 119, 119, 126, 126, 128, 128, 137, 137, 140, 140, 150, 150, 170, 170, 181, 181, 186, 186, 201, 201, 206, 206, 232, 232, 250, 250, 264, 264, 287, 287, 299, 299, 326, 326, 339, 339, 353, 353, 491, 491, 570, 570, 650, 650, 660, 660]}}, "density_of_states": {"bin_width_cm-1": 40, "percent_of_modes": [3, 11, 14, 14, 12, 10, 5, 7, 10, 0, 0, 0, 3, 0, 3, 0, 7], "percent_imaginary": 0.7}, "mean_frequency_cm-1": null, "zero_point_energy_meV_per_atom": null, "vibrational_entropy_J_per_K_mol_atoms": null, "isochoric_heat_capacity_J_per_K_mol_atoms": null}, "structure": {"cell": {"a": 12.308, "b": 8.178, "c": 8.421, "beta": 131.87}, "sites": [["Ba", "8f", 0.1698, 0.0886, 0.0845], ["Cu", "4e", 0, 0.3724, 0.25], ["F", "4e", 0, 0.1081, 0.25], ["F", "8f", 0.0814, 0.3783, 0.14], ["F", "8f", 0.1308, 0.1762, 0.7474], ["F", "8f", 0.1779, 0.3977, 0.4998]], "relaxed_in": "r²SCAN", "starting_structure": "a calculated one from the Alexandria database"}, "ground_state": {"method": "r²SCAN", "program": "our DFT code", "energy_above_hull_meV_per_atom": 121, "magnetic_order": "none"}, "notes_on_the_results": {"notes": ["There are imaginary modes at 2 of the 6 wavevectors that were calculated. The lowest calculated mode is 18i cm⁻¹ at q = (1/2, 1/2, 0). It has 69% of its kinetic energy on F and 29% on Ba. F moves furthest. So the crystal would probably distort at 0 K, unless zero-point motion prevents it. Heat can make such a structure stable, which harmonic phonons can't show. The interpolation between the waves goes down to 39i cm⁻¹, which may be its own error.", "The sums over the modes don't count as values, since they need every mode to be real. With every imaginary mode, which is 0.7% of all, taken as a real one of the same size, the sums over the zone give a mean frequency of 231 cm⁻¹, a zero-point energy of 43.0 meV per atom, and at 298 K an entropy of 30.6 and a heat capacity of 21.9 J/(K·mol of atoms). The lowest gap in the spectrum runs from 358 to 485 cm⁻¹.", "The dispersion's lines are in the reciprocal axes of the conventional cell, and run from Γ up to the wave that doubles the primitive cell. A point with * is interpolated, which is least sure for the lowest branches, and can make a real mode imaginary. At ζ = 0 the longitudinal modes have their shift for that direction. A mode with * that lies below the lowest calculated one may be the interpolation's own error. Here the interpolation may well make the lowest modes too soft."]}, "run_times": {"this_property": ["Our DFT code, r²SCAN single point, 139 runs: from 12 s (20 atoms, 96 k-points) to 2.0 min (40 atoms, 48 k-points) on 16 vCPUs, summing to 70 min.", "Our DFT code, r²SCAN DFPT permittivity and Born charges with their ground state (20 atoms, 72 k-points, further k-points of its own for the field's response): 22 s on 16 vCPUs (AMD EPYC).", "phonopy, phonon spectrum and thermal properties from given force constants (20 atoms): 7 s on 4 vCPUs (AMD EPYC).", "phonopy, phonon density of states from given force constants (20 atoms): 4 s on 4 vCPUs (AMD EPYC).", "phonopy, phonon dispersion from given force constants (20 atoms): 3 s on 4 vCPUs (AMD EPYC).", "Together these used 19 vCPU-hours."]}}